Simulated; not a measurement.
{"formula": "Y3(BO3)S3", "space_group": "P-1", "property": "spin–orbit splittings at the band edges", "method": {"name": "r²SCAN with spin–orbit coupling", "program": "dft", "known_error": "In our tests on 11 semiconductors with no atom heavier than tellurium, r²SCAN's split-off energies were typically 5% under the measured ones (in Carrier and Wei, arXiv:cond-mat/0403409), while its gaps are usually too narrow, and its spin splittings have had only one test against measurement (Sakano et al., arXiv:1205.3005)."}, "notes": ["The bands, and so the gap, were made self-consistent with spin–orbit coupling, with no atom moved.", "The crystal has an inversion, which with time reversal keeps every level twofold, so no band's spins are split.", "Coordinates of k are in the reciprocal axes of the conventional cell.", "The remaining notes are on the crystal's structure and ground state.", "The gap in r²SCAN is typically 20 to 30% too narrow, by our tests."], "values": {"r²SCAN_gap_without_the_coupling_eV": 1.95, "r²SCAN_gap_with_the_coupling_eV": 1.94, "valence_top_at": "Γ", "conduction_bottom_at": "zone-boundary point k = (0, 0, 0.5)", "valence_spin_splitting_meV": 0, "valence_spin_splitting_coefficient_α_eV_Å": 0, "conduction_spin_splitting_meV": 0, "conduction_spin_splitting_coefficient_α_eV_Å": 0}, "structure": {"cell": {"a": 3.924, "b": 7.533, "c": 11.094, "alpha": 91.28, "beta": 91.25, "gamma": 90.41}, "sites": [["Y", "2i", 0.2307, 0.1287, 0.1784], ["Y", "2i", 0.2269, 0.7364, 0.5064], ["Y", "2i", 0.2633, 0.64, 0.1483], ["B", "2i", 0.3912, 0.0616, 0.6466], ["O", "2i", 0.2655, 0.1333, 0.5424], ["O", "2i", 0.277, 0.9006, 0.6865], ["O", "2i", 0.3182, 0.8625, 0.3021], ["S", "2i", 0.2376, 0.1257, 0.9178], ["S", "2i", 0.2511, 0.4425, 0.3601], ["S", "2i", 0.2528, 0.6164, 0.8954]], "relaxed_in": "r²SCAN", "starting_structure": "a guess, made by putting other elements into another crystal's structure, and relaxing or resizing it with learned potentials"}, "ground_state": {"method": "r²SCAN", "program": "dft", "energy_above_hull_meV_per_atom": 15, "magnetic_order": "none"}, "notes_on_the_results": {"notes": ["Without the coupling, neither edge is a threefold level that lies clear of the other bands, so no split-off energy is given."]}, "run_times": {"this_property": ["r²SCAN+SOC single point with band energies (20 atoms, 30 k-points, with a search for the band edges over many further k-points): 20 s on 16 vCPUs (AMD EPYC)."]}}